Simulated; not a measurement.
{"formula": "ZnMnHfS4", "space_group": "Imma", "property": "Bader charges", "method": {"name": "r²SCAN, with Bader's analysis of the density", "program": "our DFT code", "known_error": "In our tests on over 100 crystals, our DFT code's and VASP's mean charges of an element differed by 0.01 e in the median, and by about 0.3 e at most, in perchlorates, where our DFT code's match a calculation with all the electrons."}, "notes": ["A Bader charge is not an oxidation state: in a salt it's usually smaller, and in an alloy it also counts how the atoms share the space.", "Our own script averages the atoms' charges, and gives any maximum of the density on a bond between two like atoms of a non-metal or metalloid to those atoms.", "Electrons between the atoms, as in an electride, count as an atom's unless the density has a maximum there.", "The values leave out spin–orbit coupling.", "The remaining notes are on the crystal's structure and ground state.", "r²SCAN can give a metal moments that are too large, or that the real one lacks, and can choose the wrong order."], "caution": "The crystal's structure or ground state is in some doubt; see the notes after the results.", "values": {"mean_charges_e": {"Zn": 1.0, "Mn": 1.3, "Hf": 2.28, "S": -1.14}, "mean_basin_volumes_Å3": {"Zn": 13.7, "Mn": 11.2, "Hf": 12.2, "S": 26.2}}, "structure": {"cell": {"a": 7.293, "b": 7.392, "c": 10.516}, "sites": [["Zn", "4e", 0, 0.25, 0.6421], ["Mn", "4c", 0.25, 0.25, 0.25], ["Hf", "4a", 0, 0, 0], ["S", "8h", 0, 0.0134, 0.2403], ["S", "8i", 0.2425, 0.25, 0.9998]], "relaxed_in": "r²SCAN", "starting_structure": "a calculated one from the Alexandria database"}, "ground_state": {"method": "r²SCAN", "program": "our DFT code", "energy_above_hull_meV_per_atom": 51, "magnetic_order": "antiferromagnetic"}, "notes_on_the_results": {"notes": ["The remaining notes are on the crystal's structure and ground state.", "The ground state's bands, in r²SCAN, touch or overlap only slightly, and that functional can close a real gap."]}, "run_times": {"this_property": ["Our DFT code, r²SCAN single point with Bader charges (28 atoms, 150 k-points, spin-polarised): 72 s on 16 vCPUs (AMD EPYC)."]}}